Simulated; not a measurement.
{"formula": "Sb2O2(SO4)", "space_group": "P2_12_12", "property": "lattice thermal conductivity", "of": {"temperature_K": 600}, "method": {"name": "the phonons' Boltzmann equation by relaxation times, with three-phonon and isotope scattering, and wave-like tunnelling between branches, on forces from r²SCAN+rVV10", "program": "The DFT code and phono3py 4.13, with our own scripts for the force constants", "known_error": "In our tests near 300 K, some in PBEsol, crystals that were too anharmonic for this method or had imaginary modes came out at 0.3 to 4 times the measured value."}, "notes": ["The crystal is taken as perfectly ordered, and any mixing of its elements on one kind of site, as in a solid solution, would usually lower the conductivity, and greatly if their masses differ widely.", "Wavevectors q are in the reciprocal axes of the conventional cell.", "The values leave out spin–orbit coupling.", "The remaining notes are on the crystal's structure and ground state.", "The gap in r²SCAN+rVV10 is typically 20 to 30% too narrow, by our tests.", "With spin–orbit coupling a gap in r²SCAN+rVV10 is usually too narrow, so it needn't be nearer the real one than the gap without."], "caution": "Some of these results are doubtful; see the notes after them.", "values": {}, "structure": {"cell": {"a": 4.993, "b": 10.84, "c": 4.956}, "sites": [["Sb", "4c", 0.1338, 0.3143, 0.2059], ["S", "2a", 0, 0, 0.191], ["O", "4c", 0.0073, 0.7497, 0.8648], ["O", "4c", 0.0433, 0.1089, 0.3636], ["O", "4c", 0.239, 0.9824, 0.0154]], "relaxed_in": "r²SCAN+rVV10", "starting_structure": "a guess, made by putting other elements into another crystal's structure, and relaxing or resizing it with learned potentials"}, "ground_state": {"method": "r²SCAN+rVV10", "program": "dft", "energy_above_hull_meV_per_atom": 0, "magnetic_order": "none"}, "notes_on_the_results": {"notes": ["The conductivity isn't settled, since the fitted force constants give imaginary phonons, among them a long sound wave of 10i cm⁻¹ at q = (0, 0, 1/12) (in the Brillouin zone of P2_12_12), with 65% of its kinetic energy on Sb and 26% on O, which may be the fit's error or a real instability.", "With the imaginary modes simply left out, phono3py gives 1.1 W/(m K) at 600 K, as a mean over directions, with principal values from 0.65 to 1.5. That is by relaxation times and tunnelling, and without four-phonon scattering. It may be far off, and counts as no value. In our test in DFT, five real crystals with modes of up to 110i cm⁻¹ came out at 0.3 to 1.9 times their measured conductivities.", "A separate calculation of its harmonic spectrum, by frozen waves, found no imaginary mode at its own wavevectors."]}, "run_times": {"this_property": ["Drawing of randomly displaced supercells: 2 s on 4 vCPUs (Intel Xeon).", "r²SCAN+rVV10 single point, 78 runs: from 5 s (54 atoms, 4 k-points) to 20 s (90 atoms, 2×2×2 k-mesh) on 16 vCPUs (AMD EPYC), summing to 13 min.", "r²SCAN+rVV10 single point, 4 runs (72 atoms, 2 k-points): 16 to 20 s each on 4 vCPUs (AMD EPYC), summing to 71 s.", "r²SCAN DFPT permittivity and Born charges with their ground state (18 atoms, 48 k-points, further k-points of its own for the field's response): 16 s on 16 vCPUs (AMD EPYC).", "phono3py, harmonic phonons, after a fit of force constants to given forces (18 atoms, 405 q-points): 91 s on 16 vCPUs (AMD EPYC).", "phono3py, phonon Boltzmann transport by relaxation times with three-phonon scattering, after a fit of force constants to given forces (18 atoms, 405 q-points): 2.7 min on 16 vCPUs (AMD EPYC).", "Together these used 4.9 vCPU-hours."]}}